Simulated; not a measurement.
{"formula": "La4RhO7", "space_group": "C2/m", "property": "dielectric response", "method": {"name": "PBEsol+U (U = 3.5 eV on Rh) perturbation theory, at 0 K, in its magnetic order", "program": "dft", "known_error": "In our tests of PBEsol on magnetic insulators, nearly all with a U, the electronic permittivity was typically 17% above the measured one (17 crystals, whose mean errors ran from 5 to 40%), and the static one typically 15% off, mostly too high, and at worst by about 43% (19, many measured at room temperature), but no tested crystal had a moment on a 4d or 5d metal."}, "notes": ["HSE06, or a U, can also open a gap in a crystal that is really a metal, and an insulator's response then doesn't apply to it.", "The indices and the reflectance, at normal incidence, hold well below the gap and above the vibrations, and the polarisability is by Clausius and Mossotti's relation. A single permittivity is a mean over directions, and the single index and the reflectance follow from the mean electronic permittivity. The principal indices are listed lowest first, and the birefringence is their spread.", "Tensors have x along a and y in the plane of a and b, and a Born tensor is that of the atom at its site's listed position, with a row for each direction of the field. An element's sites are numbered in the structure's order.", "The listed frequencies are harmonic, at Γ and transverse, with each degenerate set given once. Stability away from Γ wasn't calculated.", "The remaining notes are on the crystal's structure and ground state.", "Without a U, r²SCAN can turn an insulating oxide or halide with moments into a metal.", "r²SCAN can give a metal moments that are too large, or that the real one lacks, and can choose the wrong order."], "caution": "Some of these results are doubtful; see the notes after them.", "structure": {"cell": {"a": 13.571, "b": 3.972, "c": 9.44, "beta": 133.15}, "sites": [["La", "4i", 0.2504, 0, 0.841], ["La", "4i", 0.4162, 0, 0.6142], ["Rh", "2a", 0, 0, 0], ["O", "2b", 0, 0.5, 0], ["O", "4i", 0.0896, 0, 0.8932], ["O", "4i", 0.2047, 0, 0.5564], ["O", "4i", 0.3717, 0, 0.3081]], "relaxed_in": "r²SCAN", "starting_structure": "a calculated one from the Alexandria database"}, "values": {"static_permittivity": 25.5, "electronic_permittivity": 5.67, "ionic_permittivity": 19.8, "refractive_index": 2.38, "principal_refractive_indices": [2.232, 2.448, 2.456], "birefringence": 0.224, "reflectance_below_the_gap": 0.167, "electronic_polarisability_Å3_per_formula_unit": 26.4, "static_permittivity_tensor": [[24.7, 0, -6.5], [0, 25.2, 0], [-6.5, 0, 26.7]], "electronic_permittivity_tensor": [[5.9, 0, -0.29], [0, 6.03, 0], [-0.29, 0, 5.07]], "born_charges_e": [{"site": "La1", "mean": 4.35, "tensor": [[4.65, 0, 0.19], [0, 4.56, 0], [-0.14, 0, 3.83]]}, {"site": "La2", "mean": 4.2, "tensor": [[4.17, 0, -0.12], [0, 4.11, 0], [0.13, 0, 4.33]]}, {"site": "Rh", "mean": 2.0, "tensor": [[2.57, 0, -1.55], [0, 3.64, 0], [-1.31, 0, -0.21]]}, {"site": "O1", "mean": -2.61, "tensor": [[-2.08, 0, -0.09], [0, -4.47, 0], [-0.18, 0, -1.27]]}, {"site": "O2", "mean": -2.6, "tensor": [[-3.6, 0, 0.53], [0, -2.27, 0], [0.58, 0, -1.92]]}, {"site": "O3", "mean": -2.77, "tensor": [[-2.47, 0, 0.27], [0, -2.92, 0], [0.29, 0, -2.93]]}, {"site": "O4", "mean": -2.87, "tensor": [[-3.0, 0, -0.06], [0, -3.06, 0], [-0.1, 0, -2.57]]}], "infrared_active_frequencies_cm-1": [89, 94, 106, 121, 151, 167, 207, 249, 251, 270, 299, 334, 334, 391, 418, 446, 518, 567], "permittivity_that_each_adds": [4.99, 1.39, 1.41, 0.85, 0.21, 0.28, 0.27, 2.66, 1.77, 2.86, 0.26, 1.07, 0.26, 0.07, 0.84, 0.09, 0.23, 0.36], "other_optical_frequencies_cm-1": [84, 95, 124, 126, 166, 182, 209, 247, 301, 328, 341, 414, 415, 504, 552], "highest_polar_longitudinal_frequency_cm-1": 654}, "ground_state": {"method": "r²SCAN", "program": "dft", "energy_above_hull_meV_per_atom": 31, "magnetic_order": "ferromagnetic", "kind_of_order_is_decided_in_this_method": false}, "notes_on_the_results": {"notes": ["In r²SCAN the gap is under 0.3 eV, so the crystal was relaxed again in PBEsol+U, with a U of 3.5 eV on Rh. These results are for that crystal, and the structure that is given is the one from which it began. The new cell is 2.2% smaller, and its gap on the k-mesh is 0.50 eV.", "The least direct gap is only 0.75 eV in PBEsol+U, whose gaps are usually too narrow, so the electronic permittivity and the figures that grow with it may be too large. In our tests r²SCAN's ε∞ was 7% above measurement in GaAs, but 29% in Cu₂O, whose band edge has d states.", "Of the 19.8 that the ions add to the mean permittivity, 4.99 comes from the vibration at 89 cm⁻¹ (kinetic energy 51% O, 28% La and 21% Rh), 2.86 from that at 270 cm⁻¹ (85% O) and 2.66 from that at 249 cm⁻¹ (83% O and 14% Rh). The polar vibrations' mean frequency, weighted by what each adds and taken over inverse squares, is 133 cm⁻¹.", "The lowest optical vibration's kinetic energy is 95% La, and the highest one's 90% O.", "The crystal has no gap in r²SCAN, and a separate run found one of 0.74 eV in HSE06. That gap is from a start with the d or f orbitals filled another way, which ends 6 meV per atom below the usual start, with no atom moved. A run from such a start needn't keep the magnetic order.", "With so narrow a gap the electronic permittivity can be far off.", "The structure's symmetry forbids piezoelectricity.", "The remaining notes are on the crystal's structure and ground state.", "The magnetic order is undecided, since the lowest states are too close to rank with confidence.", "The ground state leaves out spin–orbit coupling, which is strong on Rh, and can change or remove the moments, and with them the order and any gap."]}, "run_times": {"this_property": ["PBEsol+U single point, 7 runs (12 atoms, spin-polarised): from 8 s (30 k-points, light settings) to 51 s (225 k-points) on 4 vCPUs (AMD EPYC), summing to 2.0 min.", "PBEsol+U single point (12 atoms, 240 k-points, spin-polarised): 17 s on 16 vCPUs (AMD EPYC).", "PBEsol+U search for the lowest filling of the orbitals, 2 runs (12 atoms, 24 k-points, spin-polarised, light settings): 10 to 49 s each on 4 vCPUs (AMD EPYC).", "PBEsol+U relaxation (12 atoms, 120 k-points, spin-polarised, 6 steps): 17 s on 16 vCPUs (AMD EPYC).", "PBEsol+U single point with band energies, 2 runs (12 atoms, 225 k-points, spin-polarised): 18 s (bands at 20 k-points) and 22 s (bands at 184 k-points) on 16 vCPUs (AMD EPYC).", "PBEsol+U DFPT Γ-point phonons, permittivity and Born charges with their ground state (12 atoms, 225 k-points, 384-point k-mesh for the field's response in a reduced basis, 720-point k-mesh for the sum of the electric susceptibility, spin-polarised): 34 min on 16 vCPUs (AMD EPYC).", "Together these used 9.6 vCPU-hours."]}}